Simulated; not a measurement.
{"formula": "GaTaO4", "space_group": "C2/m", "property": "Seebeck coefficient against doping and temperature", "of": {"carriers": "electrons"}, "method": {"name": "Boltzmann equation at a constant relaxation time, on HSE06's bands with spin–orbit coupling, as our own script fitted them to its levels and r²SCAN's", "program": "The DFT code and BoltzTraP2 26.3.1", "known_error": "In our only tests with gaps over 1 eV in r²SCAN, on three oxides and TiCoSb, whose gaps reach 2.2 eV, it fell short of all 14 measured coefficients, typically by a third."}, "notes": ["BoltzTraP2 interpolated the bands from 464 k-points that symmetry leaves distinct, and misses further points near the edges by about 1 meV.", "Each mass is that of one parabolic band with as many electrons and the same conductivity or Seebeck coefficient.", "While one sign of carrier conducts, the coefficient depends on how the relaxation time changes with energy, and not on its length. The second set of values has scattering in proportion to the density of states, which in doped crystals missed measurements by more, nearly always falling short, and sometimes had the wrong sign.", "Doping only moves the Fermi level in the static crystal's bands, which is crude at 10²¹ per cm³. Phonon drag and polarons are left out, and whether the crystal can be so doped or so heated isn't calculated.", "The remaining notes are on the crystal's structure and ground state.", "In a wide-gap oxide of Ti, V, Nb, Ta, Mo or W, the gap in r²SCAN is typically 0 to 15% below the measured edge of absorption, by our tests."], "caution": "Some of these results are doubtful; see the notes after them.", "values": {"net_doping_per_cm3": [1e+18, 1e+19, 1e+20, 1e+21], "seebeck_coefficient_microvolt_per_K": {"300 K": [-661, -463, -265, -85], "600 K": [-732, -534, -336, -148], "900 K": [-771, -573, -375, -180]}, "seebeck_coefficient_with_scattering_by_density_of_states_microvolt_per_K": {"300 K": [-646, -448, -250, -63], "600 K": [-701, -502, -304, -107], "900 K": [-733, -535, -336, -138]}, "seebeck_coefficient_by_axis_microvolt_per_K": {"best conducting": {"300 K": [-664, -466, -268, -90], "600 K": [-738, -540, -342, -153], "900 K": [-776, -578, -380, -184]}, "second": {"300 K": [-648, -449, -250, -51], "600 K": [-694, -496, -296, -97], "900 K": [-729, -531, -332, -136]}, "third": {"300 K": [-740, -543, -354, -213], "600 K": [-882, -684, -484, -270], "900 K": [-883, -685, -485, -273]}}, "conductivity_over_relaxation_time_1e18_per_ohm_m_s": {"300 K": [0.016, 0.16, 1.6, 15], "600 K": [0.015, 0.15, 1.5, 14], "900 K": [0.013, 0.13, 1.3, 12]}, "conductivity_over_relaxation_time_by_axis_1e18_per_ohm_m_s": {"best conducting": {"300 K": [0.039, 0.39, 3.8, 37], "600 K": [0.037, 0.37, 3.7, 35], "900 K": [0.033, 0.33, 3.3, 31]}, "second": {"300 K": [0.0095, 0.095, 0.93, 7.2], "600 K": [0.0071, 0.071, 0.69, 5.3], "900 K": [0.0051, 0.051, 0.5, 4.0]}, "third": {"300 K": [0.00012, 0.0012, 0.013, 0.24], "600 K": [0.00033, 0.0033, 0.035, 0.52], "900 K": [0.00054, 0.0054, 0.055, 0.66]}}, "fermi_level_above_the_conduction_band_bottom_eV": {"300 K": [-0.15, -0.08, -0.02, 0.08], "600 K": [-0.33, -0.21, -0.09, 0.06], "900 K": [-0.54, -0.36, -0.18, 0.02]}, "conductivity_mass_in_electron_masses": {"300 K": [1.8, 1.8, 1.8, 1.9], "600 K": [1.9, 1.9, 1.9, 2.1], "900 K": [2.2, 2.2, 2.2, 2.4]}, "seebeck_mass_in_electron_masses": {"300 K": [3.7, 3.7, 3.6, 3.0], "600 K": [3.2, 3.2, 3.1, 3.0], "900 K": [2.9, 2.9, 2.9, 2.7]}, "highest_power_factor_over_relaxation_time_1e10_W_per_m_K2_s": {"300 K": 14, "600 K": 30, "900 K": 39}, "doping_at_that_power_factor_per_cm3": {"300 K": 3e+20, "600 K": 8e+20, "900 K": 1e+21}, "seebeck_coefficient_at_that_power_factor_microvolt_per_K": {"300 K": -168, "600 K": -162, "900 K": -180}, "gap_of_these_bands_eV": 5.82}, "structure": {"cell": {"a": 12.488, "b": 3.803, "c": 6.599, "beta": 107.87}, "sites": [["Ga", "4i", 0.1964, 0, 0.3129], ["Ta", "4i", 0.1045, 0, 0.7286], ["O", "4i", 0.0548, 0, 0.3678], ["O", "4i", 0.1382, 0, 0.0154], ["O", "4i", 0.2583, 0, 0.6459], ["O", "4i", 0.3632, 0, 0.2989]], "relaxed_in": "r²SCAN", "starting_structure": "a calculated one from the Open Quantum Materials Database"}, "ground_state": {"method": "r²SCAN", "program": "dft", "energy_above_hull_meV_per_atom": 11, "magnetic_order": "none"}, "notes_on_the_results": {"notes": ["The bands are r²SCAN's, corrected by a fit to HSE06's own levels at 43 k-points. Near the edges the fit misses a point that is left out of it by about 2 meV, on average.", "The bands have a gap of 5.82 eV, against a gap of 4.70 eV in r²SCAN with spin–orbit coupling.", "Within 0.3 eV of their bottom, the conduction bands have minima at the zone-boundary point k = (1, 0, 0) (one valley), at a point near k = (0.99, 0.31, −0.5) (2 valleys, 0.15 eV higher) and at a point near k = (0, 0.3, 0.5) (2 valleys, 0.19 eV higher). Here k is in the reciprocal axes of the conventional cell. Valleys with a barrier of under 15 meV between them count as one.", "The values without an axis are for grains of all orientations side by side. In so low a symmetry the axes are the conductivity's principal ones, which are found anew at each doping and temperature. It can conduct under 5% as well along the third as it does at best, so the coefficient there is of little use.", "The highest power factor is sought among the dopings of 10¹⁷ to 10²¹ per cm³ that give the coefficient the carriers' own sign, and leave the Fermi level within 0.5 eV of the gap. At 900 K it is still rising at one of those limits.", "The remaining notes are on the crystal's structure and ground state.", "The crystal lies 11 meV per atom above another structure of this formula, one built by analogy with a form of InTaO₄, in space group P2/c."]}, "run_times": {"this_property": ["r²SCAN+SOC single point with band energies, 8 runs (12 atoms, 72 k-points): from 11 s (bands at 15 k-points) to 41 s (bands at 100 k-points) on 16 vCPUs, summing to 2.6 min.", "Gaussian-process model of a hybrid's correction to the bands, 3 runs: 2 to 3 s each on 4 vCPUs (AMD EPYC), summing to 7 s.", "HSE06+SOC single point with band energies, 2 runs (12 atoms, 36 k-points, light settings): 50 s (bands at 18 k-points) and 63 s (bands at 12 k-points) on 16 vCPUs (AMD EPYC).", "BoltzTraP2, band interpolation and Boltzmann transport (12 atoms, 12 bands, 464 irreducible k-points): 8 s on 4 vCPUs (AMD EPYC).", "BoltzTraP2, band interpolation and search for valleys (12 atoms, 12 bands, 464 irreducible k-points): 4 s on 4 vCPUs (AMD EPYC).", "Together these used 74 vCPU-minutes."]}}